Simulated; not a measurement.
{"material": "amorphous TiO₂ on monolayer WSe₂", "family": "amorphous insulators on monolayer channels", "design": {"channel": "WSe2", "host": "Ti", "guest": null, "share": 0.5, "nitrogen": 0}, "what": "one periodic stack of amorphous TiO₂ and monolayer WSe₂, with two interfaces", "formula": "Ti41W12H8O86Se24", "method": "A stack is periodic, with one perfect trigonal prismatic sheet of 12 formula units between the two faces of a film of the insulator. The film was melted and quenched alone by the learned potential PET-MAD, with every mass set to 25 u, and four hydrogens on each face, which extra anions balance (two H₂O in an oxide). Restraints kept it within 21 Å, the anions apart, and each hydrogen on an anion near its face. That potential, with D3's dispersion, laid the sheet on the film and set the stack's height. Then r²SCAN+rVV10 relaxed its atoms for up to about eight steps at Γ, and r²SCAN at one other k-point lined up the sheet and the film's middle by the potentials at their atoms. The insulator's edges are medians over 6 cells of the glass alone, which PET-MAD quenched and r²SCAN relaxed. They are from PBE0 with 1/ε∞ of exact exchange, in one snapshot of PET-MAD's zero-point and 300 K vibrations. The sheet is cut from the 2H crystal, as r²SCAN+rVV10 relaxes that. Its edges are the free sheet's in HSE06, each moved as spin–orbit coupling moves r²SCAN's. The code is our DFT code, but for the crystal, the spin–orbit shifts and the glass's ε∞, which are VASP's.", "check_against_measurements": {"summary": "This method failed its check, against 20 barriers for holes by photoemission on MoS₂ and WS₂ of one or more layers. A change of insulator was 1.31 eV off (root mean square), where 0.5 was allowed and predicting no change gives 1.28. The values were 1.0 eV off, and the worst, one each of TiO₂ and ZnO, 2.5 eV. Three changes of channel on silica were 0.95 eV off, against 0.57. Six conduction edges by internal photoemission were from 0.4 eV too low to 1.4 eV too high. These figures are from before hydrogen was tethered to the anions in the melt. The channel's gap, which the barrier for electrons subtracts, is unchecked, as are the density, the permittivity and the bonds.", "properties": {}}, "caveats": ["The barriers rest on the dipoles of the film's faces, which the potential and the assumed amount of hydrogen set, and the standard errors leave that out. The potential feels no long-range field, and nothing keeps a film unpolarised. So a stack's barriers are for the film's middle, between faces whose own can differ by 2 eV. An insulator that is grown on a sheet may meet it quite differently, and its screening of the sheet's gap isn't included.", "A stack has a gap if r²SCAN gives it over 0.3 eV at its one k-point. The others are averaged in, and the mean is unsound if they are the majority.", "By our own rule, a cell is partly crystallised if its cations' strongest Bragg peak is over half a perfect crystal's. Glassy ones have 0.15 to 0.4 of it, and some lie between.", "The hybrid's gaps of these glasses can miss those of real films by about 2 eV either way. Silica's is 9.9 eV against a measured 8.9 (Afanas'ev and Stesmans, 2000).", "The quick quench leaves defects in some films, such as molecules of water, or silicon with under four anions."], "this_stack": {"electron_barrier_ev": -0.681, "hole_barrier_ev": 3.578, "r2scan_gap_at_one_k_point_ev": 0.71}, "mean_of_all_stacks": {"electron_barrier_ev": -0.404, "hole_barrier_ev": 3.302, "percent_with_a_gap": 100.0}, "partly_crystallised": false, "strongest_bragg_peak_of_the_cations": 0.322, "closest_pair_across_without_hydrogen": {"atoms": "Se–O", "angstrom": 2.9}, "hydrogens_on_no_anion": 0, "oxygens_with_two_or_more_hydrogens": 1, "quench_ps": 14.4, "structure_from_learned_potential": {"lattice_angstrom": [[11.424, 0.0, 0.0], [-5.712, 9.894, 0.0], [0.0, 0.0, 22.236]], "sites_fractional": [["W", 0.162, 0.6724, 0.0786], ["Se", 0.8251, 0.338, 0.0057], ["Se", 0.8283, 0.3388, 0.1546], ["W", 0.3289, 0.0053, 0.0782], ["Se", 0.9945, 0.6708, 0.0039], ["Se", 0.9966, 0.674, 0.1534], ["W", 0.1622, 0.173, 0.0782], ["Se", 0.8283, 0.8387, 0.0037], ["Se", 0.8306, 0.8409, 0.1533], ["W", 0.3279, 0.5058, 0.0792], ["Se", 0.9948, 0.1735, 0.0036], ["Se", 0.9942, 0.1738, 0.1515], ["W", 0.4952, 0.8396, 0.0787], ["Se", 0.162, 0.5057, 0.004], ["Se", 0.161, 0.506, 0.1539], ["W", 0.4946, 0.3391, 0.0796], ["Se", 0.1626, 0.0064, 0.0032], ["Se", 0.1624, 0.0056, 0.1521], ["W", 0.6632, 0.6731, 0.0794], ["Se", 0.3294, 0.3408, 0.0046], ["Se", 0.3266, 0.3385, 0.154], ["W", 0.8278, 0.0055, 0.0782], ["Se", 0.4959, 0.672, 0.0047], ["Se", 0.4956, 0.6732, 0.1534], ["W", 0.6604, 0.1718, 0.08], ["Se", 0.3288, 0.8385, 0.0035], ["Se", 0.3285, 0.8388, 0.1534], ["W", 0.8286, 0.5057, 0.08], ["Se", 0.496, 0.1734, 0.0045], ["Se", 0.4932, 0.1714, 0.1541], ["W", 0.9957, 0.8391, 0.078], ["Se", 0.6626, 0.5054, 0.0054], ["Se", 0.6617, 0.5062, 0.1544], ["W", 0.9942, 0.3406, 0.0785], ["Se", 0.6612, 0.0067, 0.0041], ["Se", 0.662, 0.0048, 0.1537], ["O", 0.7941, 0.4043, 0.3784], ["Ti", 0.5598, 0.263, 0.7036], ["O", 0.3638, 0.1223, 0.5839], ["O", 0.9108, 0.6351, 0.2937], ["O", 0.6548, 0.9269, 0.7331], ["O", 0.8628, 0.7435, 0.5533], ["Ti", 0.4947, 0.5074, 0.7244], ["O", 0.4532, 0.3286, 0.4902], ["Ti", 0.1894, 0.4049, 0.3852], ["Ti", 0.8138, 0.5955, 0.3627], ["O", 0.2048, 0.6733, 0.4879], ["O", 0.6263, 0.094, 0.5293], ["Ti", 0.8185, 0.3254, 0.83], ["O", 0.091, 0.339, 0.5606], ["Ti", 0.119, 0.2039, 0.526], ["O", 0.8327, 0.1136, 0.2927], ["Ti", 0.811, 0.5786, 0.7259], ["Ti", 0.5089, 0.644, 0.8534], ["O", 0.7083, 0.3655, 0.5004], ["Ti", 0.0038, 0.1536, 0.3154], ["O", 0.5973, 0.7037, 0.5793], ["O", 0.6304, 0.4455, 0.7583], ["O", 0.5651, 0.5885, 0.4544], ["Ti", 0.0533, 0.9379, 0.736], ["Ti", 0.3347, 0.2751, 0.4225], ["O", 0.3353, 0.979, 0.2947], ["Ti", 0.3308, 0.8551, 0.5006], ["O", 0.8687, 0.3461, 0.61], ["O", 0.8765, 0.5185, 0.7958], ["O", 0.5761, 0.1257, 0.3881], ["O", 0.0267, 0.5321, 0.697], ["O", 0.3009, 0.5933, 0.3927], ["O", 0.7485, 0.1366, 0.8377], ["O", 0.7415, 0.3143, 0.7226], ["O", 0.8153, 0.5529, 0.6433], ["Ti", 0.2339, 0.4225, 0.6278], ["O", 0.154, 0.1991, 0.3758], ["O", 0.4734, 0.8289, 0.5055], ["Ti", 0.0249, 0.2117, 0.751], ["Ti", 0.7838, 0.4249, 0.5805], ["O", 0.1296, 0.3277, 0.6902], ["O", 0.9592, 0.0943, 0.4851], ["O", 0.0688, 0.4683, 0.4295], ["Ti", 0.7255, 0.6798, 0.6158], ["O", 0.8705, 0.1626, 0.6838], ["O", 0.6722, 0.3308, 0.8626], ["Ti", 0.9042, 0.3478, 0.6915], ["O", 0.088, 0.1074, 0.2588], ["O", 0.4212, 0.2141, 0.3729], ["O", 0.6244, 0.4919, 0.5705], ["O", 0.1339, 0.235, 0.8148], ["Ti", 0.7635, 0.8725, 0.4075], ["O", 0.608, 0.2684, 0.6122], ["O", 0.1045, 0.771, 0.6259], ["O", 0.4545, 0.1922, 0.7785], ["O", 0.4838, 0.9597, 0.7914], ["O", 0.815, 0.0463, 0.5719], ["Ti", 0.1741, 0.6639, 0.3973], ["Ti", 0.4822, 0.9208, 0.7093], ["Ti", 0.1877, 0.9471, 0.5958], ["O", 0.3224, 0.7709, 0.6994], ["O", 0.927, 0.9907, 0.3644], ["O", 0.7336, 0.0264, 0.406], ["Ti", 0.5479, 0.5931, 0.3644], ["Ti", 0.4192, 0.7444, 0.3358], ["Ti", 0.7633, 0.9963, 0.654], ["O", 0.5017, 0.6397, 0.7739], ["O", 0.3908, 0.3733, 0.7816], ["O", 0.209, 0.1354, 0.4745], ["O", 0.1994, 0.566, 0.6013], ["Ti", 0.8889, 0.9303, 0.5451], ["Ti", 0.547, 0.3758, 0.8395], ["O", 0.3825, 0.2497, 0.8794], ["O", 0.3936, 0.523, 0.6649], ["O", 0.5385, 0.9165, 0.3032], ["O", 0.585, 0.5384, 0.8716], ["O", 0.0091, 0.6614, 0.4089], ["O", 0.3822, 0.0332, 0.4736], ["O", 0.2363, 0.7054, 0.3169], ["O", 0.7915, 0.5869, 0.449], ["O", 0.1364, 0.8529, 0.5149], ["O", 0.4678, 0.3414, 0.6695], ["O", 0.3468, 0.9081, 0.5829], ["O", 0.1829, 0.9672, 0.3845], ["Ti", 0.6146, 0.287, 0.349], ["O", 0.5904, 0.9702, 0.6336], ["Ti", 0.1663, 0.6676, 0.6553], ["O", 0.3739, 0.4245, 0.3755], ["O", 0.0787, 0.3422, 0.3215], ["O", 0.3317, 0.5544, 0.8778], ["O", 0.6255, 0.4711, 0.3456], ["Ti", 0.6263, 0.4793, 0.4897], ["Ti", 0.6741, 0.0743, 0.3301], ["O", 0.9523, 0.318, 0.7739], ["Ti", 0.6385, 0.9656, 0.814], ["Ti", 0.184, 0.5005, 0.5107], ["O", 0.3401, 0.8421, 0.4065], ["O", 0.95, 0.4001, 0.8864], ["Ti", 0.9701, 0.7214, 0.4918], ["Ti", 0.3708, 0.0219, 0.3958], ["O", 0.7253, 0.8691, 0.4891], ["Ti", 0.519, 0.0736, 0.5926], ["O", 0.9338, 0.8632, 0.456], ["O", 0.9592, 0.027, 0.7418], ["O", 0.605, 0.8289, 0.8672], ["O", 0.8253, 0.8733, 0.6326], ["Ti", 0.2766, 0.2006, 0.8145], ["Ti", 0.5283, 0.7065, 0.506], ["Ti", 0.4407, 0.3016, 0.5855], ["O", 0.9399, 0.548, 0.5255], ["O", 0.1622, 0.9977, 0.6709], ["O", 0.1993, 0.3514, 0.4654], ["Ti", 0.8775, 0.4293, 0.4539], ["O", 0.2813, 0.3032, 0.5857], ["O", 0.4689, 0.633, 0.3004], ["O", 0.1748, 0.0165, 0.7961], ["O", 0.5646, 0.7662, 0.394], ["O", 0.0685, 0.0286, 0.5689], ["O", 0.3576, 0.5604, 0.5241], ["O", 0.8576, 0.2651, 0.4722], ["O", 0.6518, 0.2166, 0.2872], ["Ti", 0.7667, 0.0892, 0.4916], ["O", 0.9366, 0.7505, 0.7413], ["Ti", 0.0752, 0.0187, 0.4171], ["O", 0.4775, 0.0767, 0.6848], ["O", 0.679, 0.6371, 0.6954], ["O", 0.7468, 0.7198, 0.3596], ["H", 0.4151, 0.9979, 0.272], ["H", 0.1613, 0.0968, 0.274], ["H", 0.0029, 0.6552, 0.2901], ["H", 0.2823, 0.8794, 0.2958], ["H", 0.9667, 0.5861, 0.8072], ["H", 0.4484, 0.1068, 0.7903], ["H", 0.0329, 0.4022, 0.8756], ["H", 0.2771, 0.4666, 0.8594]]}, "structure_after_r2scan": {"lattice_angstrom": [[11.424, 0.0, 0.0], [-5.712, 9.894, 0.0], [0.0, 0.0, 22.236]], "sites_fractional": [["W", 0.1573, 0.6588, 0.0774], ["Se", 0.8198, 0.3238, 0.0043], ["Se", 0.8235, 0.3253, 0.1546], ["W", 0.3231, 0.9914, 0.0772], ["Se", 0.9887, 0.6572, 0.0029], ["Se", 0.9918, 0.66, 0.1525], ["W", 0.1566, 0.159, 0.0779], ["Se", 0.8227, 0.825, 0.0026], ["Se", 0.8246, 0.8264, 0.1534], ["W", 0.3229, 0.4921, 0.0784], ["Se", 0.9894, 0.1593, 0.0027], ["Se", 0.9888, 0.1597, 0.1516], ["W", 0.4904, 0.826, 0.0776], ["Se", 0.1565, 0.4915, 0.0029], ["Se", 0.1563, 0.4926, 0.1533], ["W", 0.489, 0.3255, 0.079], ["Se", 0.1567, 0.9927, 0.0021], ["Se", 0.1572, 0.9914, 0.1521], ["W", 0.6577, 0.659, 0.0786], ["Se", 0.3234, 0.3267, 0.0036], ["Se", 0.3217, 0.3252, 0.1539], ["W", 0.8224, 0.9915, 0.0777], ["Se", 0.4911, 0.6584, 0.0033], ["Se", 0.4903, 0.6594, 0.153], ["W", 0.6561, 0.1584, 0.0794], ["Se", 0.3237, 0.8252, 0.002], ["Se", 0.3236, 0.8253, 0.1526], ["W", 0.8228, 0.4912, 0.0792], ["Se", 0.491, 0.1599, 0.0035], ["Se", 0.4877, 0.1572, 0.1536], ["W", 0.99, 0.8257, 0.0774], ["Se", 0.6568, 0.4911, 0.0043], ["Se", 0.6563, 0.4922, 0.1544], ["W", 0.9888, 0.3264, 0.078], ["Se", 0.6566, 0.9938, 0.003], ["Se", 0.6564, 0.9909, 0.1536], ["O", 0.8004, 0.4089, 0.3789], ["Ti", 0.5542, 0.2589, 0.7068], ["O", 0.3614, 0.1249, 0.5848], ["O", 0.9116, 0.6361, 0.2948], ["O", 0.6651, 0.9383, 0.7349], ["O", 0.8567, 0.7441, 0.5539], ["Ti", 0.4884, 0.5061, 0.7252], ["O", 0.4572, 0.3363, 0.492], ["Ti", 0.1869, 0.4064, 0.3868], ["Ti", 0.8204, 0.6022, 0.3633], ["O", 0.2044, 0.6824, 0.4857], ["O", 0.6266, 0.0975, 0.5306], ["Ti", 0.8177, 0.3212, 0.8297], ["O", 0.0909, 0.3456, 0.5652], ["Ti", 0.1167, 0.2113, 0.5287], ["O", 0.8343, 0.1105, 0.2943], ["Ti", 0.7986, 0.5869, 0.7272], ["Ti", 0.5069, 0.6441, 0.8554], ["O", 0.7085, 0.3651, 0.503], ["Ti", 0.0091, 0.1553, 0.3146], ["O", 0.5815, 0.7048, 0.5738], ["O", 0.6259, 0.4468, 0.7591], ["O", 0.581, 0.595, 0.455], ["Ti", 0.0464, 0.9416, 0.736], ["Ti", 0.3386, 0.2775, 0.4228], ["O", 0.3386, 0.991, 0.2948], ["Ti", 0.3325, 0.8629, 0.499], ["O", 0.8643, 0.3407, 0.6116], ["O", 0.8821, 0.5046, 0.7774], ["O", 0.5829, 0.1338, 0.3895], ["O", 0.0659, 0.5217, 0.6905], ["O", 0.2928, 0.5951, 0.3893], ["O", 0.7607, 0.1384, 0.8403], ["O", 0.719, 0.2817, 0.7288], ["O", 0.8267, 0.529, 0.6558], ["Ti", 0.2284, 0.4183, 0.6318], ["O", 0.1603, 0.2063, 0.3776], ["O", 0.4783, 0.8429, 0.5019], ["Ti", 0.0245, 0.2151, 0.7519], ["Ti", 0.7888, 0.4272, 0.5828], ["O", 0.1495, 0.3069, 0.6943], ["O", 0.9607, 0.0958, 0.486], ["O", 0.0654, 0.4779, 0.4297], ["Ti", 0.7085, 0.6888, 0.6098], ["O", 0.8803, 0.184, 0.6837], ["O", 0.6753, 0.3363, 0.8591], ["Ti", 0.8961, 0.3645, 0.6959], ["O", 0.0956, 0.109, 0.2606], ["O", 0.4276, 0.2219, 0.3729], ["O", 0.6346, 0.4973, 0.574], ["O", 0.1248, 0.2326, 0.8187], ["Ti", 0.7718, 0.8791, 0.4084], ["O", 0.6054, 0.2691, 0.6143], ["O", 0.1131, 0.7701, 0.6288], ["O", 0.4509, 0.1913, 0.7811], ["O", 0.4913, 0.9672, 0.7936], ["O", 0.8208, 0.0564, 0.5729], ["Ti", 0.1728, 0.6707, 0.3944], ["Ti", 0.4916, 0.9314, 0.7117], ["Ti", 0.1902, 0.9475, 0.5978], ["O", 0.3406, 0.775, 0.6989], ["O", 0.9338, 0.9983, 0.367], ["O", 0.7336, 0.027, 0.4065], ["Ti", 0.553, 0.596, 0.3652], ["Ti", 0.419, 0.7474, 0.3359], ["Ti", 0.775, 0.0135, 0.6578], ["O", 0.5093, 0.642, 0.7747], ["O", 0.3836, 0.3701, 0.7817], ["O", 0.2118, 0.1466, 0.4778], ["O", 0.224, 0.5808, 0.5947], ["Ti", 0.8915, 0.9364, 0.5464], ["Ti", 0.5431, 0.3746, 0.8415], ["O", 0.3797, 0.2509, 0.8806], ["O", 0.39, 0.5277, 0.666], ["O", 0.5409, 0.9181, 0.3061], ["O", 0.5832, 0.5388, 0.8715], ["O", 0.0152, 0.6831, 0.4093], ["O", 0.3841, 0.0409, 0.4731], ["O", 0.2402, 0.7166, 0.3155], ["O", 0.7967, 0.5849, 0.4497], ["O", 0.1345, 0.8584, 0.5179], ["O", 0.4644, 0.3423, 0.6701], ["O", 0.3499, 0.9116, 0.5823], ["O", 0.1908, 0.9808, 0.3881], ["Ti", 0.6213, 0.2929, 0.3489], ["O", 0.6035, 0.9896, 0.637], ["Ti", 0.1884, 0.6738, 0.6526], ["O", 0.3776, 0.4335, 0.3826], ["O", 0.0748, 0.3414, 0.3243], ["O", 0.3271, 0.5554, 0.8732], ["O", 0.6301, 0.4768, 0.3472], ["Ti", 0.6315, 0.4824, 0.4921], ["Ti", 0.6779, 0.0784, 0.3295], ["O", 0.9566, 0.3271, 0.7723], ["Ti", 0.6443, 0.9688, 0.8165], ["Ti", 0.1851, 0.5109, 0.5109], ["O", 0.3412, 0.8482, 0.4056], ["O", 0.9472, 0.4139, 0.8844], ["Ti", 0.9713, 0.7237, 0.4919], ["Ti", 0.3778, 0.0293, 0.3948], ["O", 0.7287, 0.8777, 0.4899], ["Ti", 0.5206, 0.0782, 0.5946], ["O", 0.9347, 0.8674, 0.4574], ["O", 0.949, 0.0286, 0.7365], ["O", 0.6063, 0.8293, 0.867], ["O", 0.8168, 0.8763, 0.6314], ["Ti", 0.2698, 0.2027, 0.8168], ["Ti", 0.528, 0.7167, 0.4954], ["Ti", 0.4426, 0.3046, 0.5876], ["O", 0.9423, 0.5509, 0.5274], ["O", 0.1558, 0.9959, 0.6708], ["O", 0.1809, 0.3512, 0.4671], ["Ti", 0.8755, 0.4256, 0.4552], ["O", 0.2848, 0.3132, 0.5855], ["O", 0.4751, 0.638, 0.3028], ["O", 0.1673, 0.0197, 0.795], ["O", 0.5589, 0.7631, 0.3996], ["O", 0.0675, 0.0332, 0.5706], ["O", 0.3598, 0.5698, 0.5075], ["O", 0.8573, 0.2642, 0.4725], ["O", 0.6555, 0.2193, 0.2874], ["Ti", 0.7635, 0.0868, 0.4932], ["O", 0.9282, 0.7564, 0.7438], ["Ti", 0.0796, 0.0273, 0.4213], ["O", 0.4642, 0.0723, 0.6854], ["O", 0.6692, 0.6296, 0.688], ["O", 0.7515, 0.7266, 0.3618], ["H", 0.4087, 0.0239, 0.2644], ["H", 0.168, 0.0925, 0.2716], ["H", 0.9983, 0.6639, 0.2766], ["H", 0.2925, 0.8916, 0.2915], ["H", 0.9741, 0.5688, 0.7888], ["H", 0.4481, 0.1082, 0.7946], ["H", 0.0331, 0.4171, 0.8866], ["H", 0.2686, 0.4693, 0.854]]}, "definitions": "The barrier for holes is the channel's valence edge less the insulator's, and that for electrons is the insulator's conduction edge less the channel's. By our own rule, the glass's valence edge passes over one filled level for every 20 anions, which in oxides usually puts it 0.2 to 0.7 eV under the highest, and with nitrogen can put it further. Its conduction edge passes over up to as many empty levels that are spread over fewer than ten atoms.", "run_times": ["r²SCAN and HSE06 on the channel in our DFT code, 2 runs (3 to 12 atoms): 24 to 45 s each on 16 vCPUs (AMD EPYC, Intel Xeon).", "melt, quench and vibrations of the glass with PET-MAD, 6 runs (105 atoms): 1,273 to 3,228 s each on 4 vCPUs (AMD EPYC, Intel Xeon).", "r²SCAN relaxation of the glass in our DFT code, 6 runs (105 atoms): 143 to 1,404 s each on 16 vCPUs (AMD EPYC, Intel Xeon).", "levels of the glass in our DFT code, once with HSE06 and twice with dielectric-dependent PBE0, 6 runs (105 atoms): 282 to 732 s each on 16 vCPUs (AMD EPYC).", "melt and quench of the film with PET-MAD, 16 runs (135 atoms): 877 to 2,241 s each on 4 vCPUs (AMD EPYC, Intel Xeon).", "relaxation of the sheet on the film with PET-MAD and D3, 16 runs (171 atoms): 391 to 597 s each on 4 vCPUs (AMD EPYC, Intel Xeon).", "r²SCAN+rVV10 relaxation of the stack in our DFT code, 16 runs (171 atoms): 78 to 307 s each on 16 vCPUs (AMD EPYC, Intel Xeon)."]}